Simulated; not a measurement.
{"formula": "Y2O2Se", "space_group": "I4/mmm", "property": "Bader charges", "method": {"name": "r²SCAN, with Bader's analysis of the density", "program": "our DFT code", "known_error": "In our tests on over 100 crystals, our DFT code's and VASP's mean charges of an element differed by 0.01 e in the median, and by about 0.3 e at most, in perchlorates, where our DFT code's match a calculation with all the electrons."}, "notes": ["A Bader charge is not an oxidation state: in a salt it's usually smaller, and in an alloy it also counts how the atoms share the space.", "Our own script averages the atoms' charges, and gives any maximum of the density on a bond between two like atoms of a non-metal or metalloid to those atoms.", "The remaining notes are on the crystal's structure and ground state.", "The gap in r²SCAN is typically 20 to 30% too narrow, by our tests."], "values": {"mean_charges_e": {"Y": 2.15, "O": -1.42, "Se": -1.46}, "mean_basin_volumes_Å3": {"Y": 13.7, "O": 12.8, "Se": 35.0}}, "structure": {"cell": {"a": 3.82, "c": 12.079}, "sites": [["Y", "4e", 0, 0, 0.3429], ["O", "4d", 0, 0.5, 0.25], ["Se", "2a", 0, 0, 0]], "relaxed_in": "r²SCAN", "starting_structure": "a calculated one from the Alexandria database"}, "ground_state": {"method": "r²SCAN", "program": "our DFT code", "energy_above_hull_meV_per_atom": 45, "magnetic_order": "none"}, "notes_on_the_results": {"notes": ["The remaining notes are on the crystal's structure and ground state.", "The crystal lies 45 meV per atom above another structure of this formula, one from the Materials Project in space group P-3m1."]}, "run_times": {"this_property": ["Our DFT code, r²SCAN single point with Bader charges (5 atoms, 400 k-points): 5 s on 4 vCPUs (AMD EPYC)."]}}